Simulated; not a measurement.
{"material": "amorphous Si₇₉B₁₃Mg₈ oxynitride with 59% N", "family": "silicate glasses and oxynitrides", "design": {"base": "Si", "second": "B", "second_percent": 13, "third": "Mg", "third_percent": 8, "fourth": null, "fourth_percent": 0, "nitrogen": 59}, "nominal_atomic_percent": {"B": 5.34, "Mg": 3.29, "N": 34.74, "O": 24.14, "Si": 32.48}, "method": "One cell of this glass, which learned potentials quenched from the melt and DFT then relaxed. One cell's values scatter about the glass's. Springs kept the hot anions from pairing. So fast a quench leaves more disorder than a real glass has, and the composition may really crystallise or unmix. VASP then calculated the cells in r²SCAN+rVV10 at one k-point, without spin. A cell counts as relaxed if no force is over 0.15 eV/Å. A learned potential proposes how the ions follow a strain or a field, and directions in which it slides are pinned. That can leave one cell's modulus a fifth too high. The moduli are Voigt's averages, an upper bound. Neighbours are counted within 1.32 times the cation's usual distance to its three nearest anions, and their means are over the cations. The mean bond length averages each kind of bond's median. The formation energy is from the elements' crystals and molecules, whose runs had their own cutoff and k-meshes, with no correction. The electrons' responses are plain r²SCAN's. The spectrum is of independent electrons on a finer mesh, with the empty bands raised by HSE06's shift. Tauc's line is fitted where α is 30,000 to 200,000 per cm, and no gap is given where it ends well below the cells' lowest transitions. The index is at 633 nm, from ε∞ in a finite field, with that spectrum's dispersion.", "check_against_measurements": {"summary": "Against measurements on dense films and bulk glasses of oxides and oxynitrides, this method's mean error, and its root-mean-square error in a change, were: density 1% low and 5% (45 cases); Young's modulus 18% low and 21% (29 cases); index 1% high and 3% (34 cases); dielectric constant κ 3% low and 37% (76 cases); Tauc gap 13% low and 23% (31 cases, and 1 with no value). Over amorphous materials of all sorts, they were 1% high and 2% for 50 bond lengths, and 1% high and 13% for 53 coordination numbers. No formation energy or thermal conductivity was compared.", "properties": {"density": {"bar": "met", "least_change_taken_as_resolved": "12%"}, "Young's modulus": {"bar": "missed, with an error in a change of 21% (23% among films), against a bar of 11% and 64% for predicting no change", "least_change_taken_as_resolved": "26%"}, "refractive index": {"bar": "missed, with an error in a change of 4.1% among films, against a bar of 3.5% and 19% for predicting no change", "least_change_taken_as_resolved": "7%"}, "dielectric constant κ": {"bar": "missed, with an error in a change of 37% (45% among films), against a bar of 15% and 90% for predicting no change", "least_change_taken_as_resolved": "57%"}, "Tauc gap": {"bar": "missed, with an error in a change of 23%, against a bar of 9% and 39% for predicting no change", "least_change_taken_as_resolved": "26%"}, "mean bond length": {"bar": "missed, with an error in a change of 2.7% among films, against a bar of 2% and 22% for predicting no change", "least_change_taken_as_resolved": "4%"}, "mean coordination number": {"bar": "missed, with an error in a change of 13% (15% among films), against a bar of 10% and 69% for predicting no change", "least_change_taken_as_resolved": "17%"}}}, "caution": "Some of these results are doubtful; see the notes after them.", "atoms_in_the_cell": {"B": 5, "Mg": 3, "N": 35, "O": 24, "Si": 33}, "density_g_per_cm3": 2.626, "youngs_modulus_gpa": 165.458, "mean_coordination": 3.927, "mean_bond_length_angstrom": 1.71, "formation_energy_ev_per_atom": -1.74, "static_dielectric_constant": 5.934, "refractive_index": 1.777, "tauc_gap_ev": 5.155, "bulk_modulus_gpa": 111.22, "shear_modulus_gpa": 66.075, "electronic_dielectric_constant": 3.088, "hse06_gap_between_levels_at_gamma_ev": 4.546, "failures": [], "structure_from_the_learned_potential": {"cubic_cell_side_angstrom": 10.689, "positions_angstrom": {"B": [[5.189, 6.639, 6.479], [6.279, 4.924, 5.086], [1.423, 3.179, 6.629], [5.631, 6.733, 1.611], [6.773, 8.259, 7.612]], "Mg": [[9.278, 2.077, 6.88], [3.599, 9.732, 2.722], [3.131, 8.711, 5.822]], "N": [[5.963, 1.736, 5.321], [4.66, 7.472, 5.211], [4.265, 9.558, 9.021], [0.004, 7.764, 9.29], [10.055, 0.435, 5.647], [2.383, 7.97, 7.74], [0.059, 10.317, 0.311], [7.165, 4.246, 4.122], [6.922, 0.956, 1.858], [2.478, 3.691, 5.72], [4.684, 7.198, 0.487], [10.271, 0.745, 8.353], [5.165, 3.031, 2.519], [8.108, 7.054, 10.33], [1.745, 10.463, 7.699], [7.561, 2.509, 7.923], [3.253, 5.423, 3.318], [5.751, 9.825, 3.777], [9.322, 5.924, 5.601], [8.791, 1.614, 10.572], [4.418, 10.186, 6.211], [3.97, 5.773, 6.871], [8.097, 7.564, 7.597], [6.482, 5.871, 6.086], [0.609, 5.039, 4.416], [2.215, 9.284, 10.394], [5.343, 7.293, 2.895], [2.482, 3.194, 2.829], [7.875, 3.237, 1.793], [8.708, 9.433, 9.769], [5.011, 4.255, 4.964], [6.652, 5.691, 1.429], [1.013, 6.019, 7.208], [2.567, 8.212, 3.629], [0.03, 3.453, 6.596]], "O": [[4.868, 9.827, 1.25], [3.905, 4.589, 0.717], [1.886, 1.388, 10.016], [0.438, 9.84, 3.319], [6.306, 9.001, 10.134], [5.414, 1.032, 8.115], [7.469, 7.911, 4.914], [3.015, 5.86, 9.359], [10.485, 7.507, 3.797], [1.151, 1.439, 4.05], [4.836, 3.295, 7.391], [6.212, 2.613, 10.461], [0.719, 7.913, 1.446], [10.599, 8.717, 6.79], [9.059, 5.59, 2.744], [8.104, 4.341, 9.933], [1.935, 2.478, 7.713], [2.388, 0.527, 1.796], [9.521, 1.136, 2.847], [5.582, 7.601, 7.5], [5.755, 5.422, 9.603], [6.743, 9.609, 7.601], [7.459, 9.019, 1.739], [3.727, 0.759, 3.856]], "Si": [[1.318, 1.236, 8.49], [4.771, 8.851, 10.533], [0.685, 7.614, 7.71], [0.607, 8.651, 0.005], [4.026, 4.178, 6.312], [8.545, 1.669, 1.663], [8.96, 7.858, 9.053], [9.985, 6.006, 3.995], [0.064, 10.354, 6.959], [7.673, 2.759, 9.616], [5.867, 3.056, 4.159], [10.517, 0.489, 4.023], [1.677, 0.161, 0.358], [2.1, 4.349, 4.123], [6.326, 2.511, 1.389], [7.942, 6.762, 6.077], [2.642, 9.371, 8.689], [7.689, 4.735, 2.57], [5.036, 0.326, 4.92], [9.552, 0.232, 9.887], [7.184, 5.593, 10.419], [2.694, 6.251, 7.806], [0.045, 5.042, 6.113], [7.668, 8.637, 0.167], [3.818, 6.966, 3.73], [3.812, 4.125, 2.262], [5.982, 8.136, 4.276], [2.45, 1.56, 3.146], [5.207, 10.198, 7.708], [0.93, 8.328, 3.039], [4.319, 5.737, 10.316], [6.308, 10.129, 2.155], [6.037, 2.21, 7.216]]}}, "structure_relaxed_by_dft": {"cubic_cell_side_angstrom": 10.683, "positions_angstrom": {"B": [[5.19, 6.635, 6.476], [6.28, 4.925, 5.089], [1.42, 3.167, 6.616], [5.621, 6.736, 1.605], [6.772, 8.251, 7.621]], "Mg": [[9.277, 2.065, 6.872], [3.6, 9.724, 2.75], [3.148, 8.702, 5.824]], "N": [[5.975, 1.743, 5.32], [4.666, 7.463, 5.205], [4.267, 9.565, 9.017], [0.009, 7.767, 9.282], [10.034, 0.426, 5.642], [2.387, 7.966, 7.738], [0.06, 10.297, 0.301], [7.161, 4.257, 4.107], [6.923, 0.952, 1.844], [2.472, 3.684, 5.71], [4.651, 7.195, 0.494], [10.262, 0.741, 8.345], [5.157, 3.024, 2.513], [8.097, 7.051, 10.32], [1.748, 10.457, 7.693], [7.566, 2.521, 7.911], [3.255, 5.416, 3.311], [5.754, 9.83, 3.78], [9.312, 5.912, 5.589], [8.798, 1.623, 10.562], [4.424, 10.185, 6.213], [3.959, 5.768, 6.854], [8.096, 7.558, 7.594], [6.483, 5.863, 6.098], [0.607, 5.034, 4.406], [2.238, 9.268, 10.402], [5.343, 7.302, 2.885], [2.478, 3.187, 2.824], [7.863, 3.235, 1.793], [8.691, 9.432, 9.766], [5.009, 4.25, 4.96], [6.639, 5.683, 1.427], [1.008, 6.019, 7.191], [2.558, 8.204, 3.645], [0.028, 3.443, 6.587]], "O": [[4.856, 9.826, 1.272], [3.894, 4.577, 0.709], [1.885, 1.376, 10.014], [0.435, 9.841, 3.3], [6.284, 8.994, 10.158], [5.431, 1.04, 8.117], [7.477, 7.903, 4.899], [2.997, 5.853, 9.349], [10.474, 7.511, 3.808], [1.161, 1.419, 4.067], [4.837, 3.294, 7.384], [6.203, 2.615, 10.443], [0.725, 7.894, 1.453], [10.594, 8.712, 6.783], [9.059, 5.601, 2.726], [8.096, 4.34, 9.921], [1.934, 2.477, 7.708], [2.386, 0.523, 1.804], [9.529, 1.152, 2.838], [5.572, 7.606, 7.499], [5.742, 5.428, 9.598], [6.746, 9.604, 7.614], [7.465, 9.012, 1.75], [3.737, 0.767, 3.86]], "Si": [[1.315, 1.238, 8.486], [4.738, 8.849, 10.538], [0.69, 7.612, 7.703], [0.615, 8.631, 0.011], [4.022, 4.171, 6.305], [8.541, 1.674, 1.655], [8.954, 7.862, 9.049], [9.977, 6.005, 3.986], [0.066, 10.348, 6.953], [7.67, 2.758, 9.605], [5.869, 3.061, 4.147], [10.506, 0.486, 4.021], [1.677, 0.15, 0.364], [2.099, 4.346, 4.113], [6.315, 2.507, 1.377], [7.938, 6.757, 6.073], [2.648, 9.371, 8.684], [7.687, 4.741, 2.555], [5.048, 0.333, 4.927], [9.543, 0.231, 9.879], [7.176, 5.592, 10.413], [2.688, 6.242, 7.793], [0.04, 5.031, 6.104], [7.657, 8.63, 0.172], [3.821, 6.962, 3.725], [3.804, 4.119, 2.254], [5.987, 8.136, 4.268], [2.453, 1.554, 3.153], [5.21, 10.2, 7.711], [0.927, 8.324, 3.046], [4.302, 5.739, 10.31], [6.309, 10.123, 2.156], [6.045, 2.216, 7.208]]}}, "notes_on_the_results": {"known_limit": "Over the 6 cells of amorphous Si₇₉B₁₃Mg₈ oxynitride with 59% N, 5 of the 32 B atoms have only two neighbours. The learned potential's fast quench often leaves such atoms, so boron's coordination here, and the properties that depend on it, needn't be a real glass's. "}, "run_times": ["melt and quench on the learned potential PET-MAD-S 1.6 (with VASP's single points, to correct its pressure), 6 runs (99 to 104 atoms): 5,242 to 5,944 s each on 4 vCPUs (AMD EPYC).", "r²SCAN+rVV10 relaxation in VASP, 6 runs (99 to 104 atoms): 220 to 457 s each on 16 vCPUs (AMD EPYC, Intel Xeon).", "r²SCAN response to a field in VASP, 4 runs (100 to 104 atoms): 680 to 1,444 s each on 16 vCPUs (AMD EPYC, Intel Xeon).", "r²SCAN+rVV10 force constants in VASP, 4 runs (100 to 104 atoms): 413 to 630 s each on 16 vCPUs (AMD EPYC, Intel Xeon).", "r²SCAN+rVV10 elastic constants in VASP, 6 runs (99 to 104 atoms): 578 to 929 s each on 16 vCPUs (AMD EPYC, Intel Xeon).", "HSE06 levels in VASP, 4 runs (100 to 104 atoms): 111 to 143 s each on 16 vCPUs (AMD EPYC).", "r²SCAN optical spectrum in VASP, 4 runs (100 to 104 atoms): 490 to 582 s each on 16 vCPUs (AMD EPYC)."]}